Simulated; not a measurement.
{"formula": "ZnInAl", "space_group": "P2_1/m", "property": "Bader charges", "method": {"name": "r²SCAN, with Bader's analysis of the density", "program": "our DFT code", "known_error": "In our tests on over 100 crystals, our DFT code's and VASP's mean charges of an element differed by 0.01 e in the median, and by about 0.3 e at most, in perchlorates, where our DFT code's match a calculation with all the electrons."}, "notes": ["A Bader charge is not an oxidation state: in a salt it's usually smaller, and in an alloy it also counts how the atoms share the space.", "Our own script averages the atoms' charges, and gives any maximum of the density on a bond between two like atoms of a non-metal or metalloid to those atoms.", "Electrons between the atoms, as in an electride, count as an atom's unless the density has a maximum there."], "values": {"mean_charges_e": {"Zn": -0.67, "In": -0.06, "Al": 0.73}, "mean_basin_volumes_Å3": {"Zn": 19.9, "In": 26.0, "Al": 14.1}}, "structure": {"cell": {"a": 5.059, "b": 3.99, "c": 6.091, "beta": 102.71}, "sites": [["Zn", "2e", 0.0968, 0.25, 0.3882], ["In", "2e", 0.7389, 0.25, 0.9425], ["Al", "2e", 0.5985, 0.25, 0.3871]], "relaxed_in": "r²SCAN", "starting_structure": "a calculated one from the Alexandria database"}, "ground_state": {"method": "r²SCAN", "program": "our DFT code", "energy_above_hull_meV_per_atom": 73, "magnetic_order": "none"}, "run_times": {"this_property": ["Our DFT code, r²SCAN single point with Bader charges (6 atoms, 672 k-points): 24 s on 4 vCPUs (AMD EPYC)."]}}